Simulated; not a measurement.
{"formula": "HgIrF6", "space_group": "R-3", "property": "a calculation that gave no result", "of": {"calculation": "magnetocrystalline anisotropy", "settings": {"functional": "r2SCAN", "self-consistent": false}}, "method": {"name": "magnetocrystalline anisotropy, for the crystal as relaxed in r²SCAN", "program": "dft"}, "notes": ["The remaining notes are on the crystal's structure and ground state.", "The ground state's two gaps alone don't show whether spin–orbit coupling has inverted the bands.", "With spin–orbit coupling a gap in r²SCAN is usually too narrow, unless the bands are inverted, so it needn't be nearer the real one than the gap without.", "The magnetic orders were compared without spin–orbit coupling, which is strong on Ir, and can change which is lowest.", "r²SCAN can choose the wrong magnetic order, or give one to a crystal that really has none."], "caution": "The crystal's structure or ground state is in some doubt; see the notes after the results.", "structure": {"cell": {"a": 5.161, "c": 14.868}, "sites": [["Hg", "3a", 0, 0, 0], ["Ir", "3b", 0, 0, 0.5], ["F", "18f", 0.0258, 0.3151, 0.4229]], "relaxed_in": "r²SCAN", "starting_structure": "a calculated one, made by putting other elements into a structure from the Materials Project or the Crystallography Open Database and relaxing it with the learned potential PET-OMat"}, "ground_state": {"method": "r²SCAN", "program": "dft", "energy_above_hull_meV_per_atom": 0, "magnetic_order": "antiferromagnetic", "kind_of_order_is_decided_in_this_method": false}, "notes_on_the_results": {"notes": ["The anisotropy is not settled, since second variation couldn't be solved, and self-consistent runs alone aren't made for an order of so low a symmetry. The finest k-mesh has 72 points, with a smearing of 0.05 eV.", "The remaining notes are on the crystal's structure and ground state.", "The magnetic order is undecided, since the lowest states are too close to rank with confidence.", "The gap depends on the order: in r²SCAN and on the same k-points, another state, with a net moment of 1.0 μB per formula unit, has a gap that is 0.11 eV narrower.", "Without a U, the gap in r²SCAN of a compound with moments on an open d shell can be several times too narrow.", "Spin–orbit coupling takes the ground state's largest spin moment from 0.52 to 0.28 μB."]}, "run_times": {"this_calculation": ["r²SCAN single point with force-theorem magnetic anisotropy, stopped by an error (16 atoms, 72 k-points, spin-polarised): 42 s on 16 vCPUs (AMD EPYC).", "r²SCAN single point (16 atoms, 72 k-points, spin-polarised): 36 s on 16 vCPUs (Intel Xeon).", "pymatgen, Ewald sums of magnetic dipoles: 1 s on 4 vCPUs (AMD EPYC).", "Together these used 21 vCPU-minutes."]}}